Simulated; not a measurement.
{"formula": "Cs2SrBr4", "space_group": "Cmce", "property": "Bader charges", "method": {"name": "r²SCAN+rVV10, with Bader's analysis of the density", "program": "our DFT code", "known_error": "In our tests on over 100 crystals, our DFT code's and VASP's mean charges of an element differed by 0.01 e in the median, and by about 0.3 e at most, in perchlorates, where our DFT code's match a calculation with all the electrons."}, "notes": ["A Bader charge is not an oxidation state: in a salt it's usually smaller, and in an alloy it also counts how the atoms share the space.", "Our own script averages the atoms' charges, and gives any maximum of the density on a bond between two like atoms of a non-metal or metalloid to those atoms.", "The remaining notes are on the crystal's structure and ground state.", "The gap of a halide in r²SCAN+rVV10 is typically 25 to 35% too narrow, by our tests."], "caution": "The crystal's structure or ground state is in some doubt; see the notes after the results.", "structure": {"cell": {"a": 8.008, "b": 17.73, "c": 8.661}, "sites": [["Cs", "8f", 0, 0.1396, 0.4715], ["Sr", "4a", 0, 0, 0], ["Br", "8e", 0.25, 0.4799, 0.25], ["Br", "8f", 0, 0.1665, 0.0578]], "relaxed_in": "r²SCAN+rVV10", "starting_structure": "a calculated one from the Alexandria database"}, "values": {"mean_charges_e": {"Cs": 0.86, "Sr": 1.57, "Br": -0.82}, "mean_basin_volumes_Å3": {"Cs": 41.3, "Sr": 18.6, "Br": 45.5}}, "ground_state": {"method": "r²SCAN+rVV10", "program": "our DFT code", "energy_above_hull_meV_per_atom": 39, "magnetic_order": "none"}, "notes_on_the_results": {"notes": ["The basins leave out 8% of the cell, where the density is under 0.001 electrons per bohr³.", "The remaining notes are on the crystal's structure and ground state.", "The crystal's relaxation began in space group Pbca with 28 atoms in the primitive cell, and ended within 0.03 Å of the higher symmetry of space group Cmce.", "Another structure of this formula, one from Alexandria in space group Pbam, lies 10 meV per atom below the crystal."]}, "run_times": {"this_property": ["Our DFT code, r²SCAN+rVV10 single point with Bader charges (14 atoms, 90 k-points): 14 s on 16 vCPUs (Intel Xeon)."]}}